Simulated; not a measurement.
{"formula": "In3Te", "space_group": "Imma", "property": "dilute substitutional solute", "of": {"solute": "Ru"}, "method": {"name": "r²SCAN+rVV10 supercell, relaxed in a fixed cell and corrected for its strain", "program": "dft", "known_error": "In pure non-magnetic metals, plain r²SCAN missed 22 measured heats of solution by 0.13 eV on average and up to 0.5, 32 changes of volume by 0.6 Å³ and up to 3.8, with transition metals' the worst, and 18 bindings with a vacancy by 0.07 eV and up to 0.2, and all three heats at saturation were 0.3 to 0.7 eV too high; no compound was checked."}, "notes": ["One atom of Ru took the place of one of In or Te in a supercell of 48 atoms that repeats every 11.4 Å, and the atoms were relaxed in the fixed cell. Each of three unlike sites was calculated.", "An element's sites are numbered in the order in which the structure lists them.", "The values leave out spin–orbit coupling."], "caution": "Some of these results are doubtful; see the notes after them.", "values": {"heat_of_solution_from_its_element_eV": null, "heat_of_solution_at_saturation_eV": null, "change_of_volume_Å3_per_solute_atom": null}, "structure": {"cell": {"a": 8.324, "b": 8.37, "c": 6.52}, "sites": [["In", "4e", 0, 0.25, 0.0958], ["In", "8g", 0.25, 0.0135, 0.25], ["Te", "4e", 0, 0.25, 0.6383]], "relaxed_in": "r²SCAN+rVV10", "starting_structure": "a calculated one from the Alexandria database"}, "ground_state": {"method": "r²SCAN+rVV10", "program": "dft", "energy_above_hull_meV_per_atom": 54, "magnetic_order": "none"}, "notes_on_the_results": {"notes": ["With the Ru on In2, a check fails. Of the 31 atoms over 5.2 Å away, it moves 4 by more than the 0.5 Å that is allowed. The largest such move is In's 0.69 Å, so the supercell may be too small for it, or the crystal unstable. So the numbers below are only as calculated, and none counts as a value.", "Its heat of solution on In2 is 0.54 eV, counted from hcp Ru (space group P6_3/mmc). By these energies the host lies above a mixture of other phases, and so can't grow in equilibrium. The conditions that those would set stand in for its growth, with a chemical potential, counted from the element at 0 K, of 0.00 eV for In. The heat would be 0.72 eV on Te and 1.38 eV on In1. At saturation the heat on In2 is 1.45 eV, with chemical potentials, counted from the elements at 0 K, of −0.92 eV for Ru and 0.00 eV for In, in equilibrium with elemental In and solid RuIn₃ from the Materials Project. The higher the heat at saturation, the less dissolves. The host lies 54 meV per atom above its competing phases of other formulas, and is taken as level with them for the chemical potentials, which is a convention: setting them by the host and some of those phases could move a heat by many times that much.", "With the Ru on In2, relaxing moves the nearest atoms: 4 In by 0.52 to 1.00 Å inwards; 2 Te by 0.17 Å outwards on average. The Ru ends 1.04 Å off the site, and as nearest neighbours has 2 Te at 2.75 Å and 7 In at 2.80 to 2.99 Å. By the cell's stress and the host's bulk modulus, each atom of Ru would shrink the crystal by 20.2 Å³, or 71% of a mean atom's volume. For the fixed cell's strain, 0.02 eV has been taken off its energy there. For a large misfit, larger cells changed the heats by up to 0.2 eV in our three tests, and may change them by more. The Ru has next to no moment.", "On Te the Ru would change the volume by −19.3 Å³, ends 1.21 Å off the site, and has 9 In at 2.75 to 3.01 Å. On In1 it would change the volume by −14.1 Å³, and has 2 Te at 2.64 to 2.70 Å and 4 In at 2.68 Å.", "No site between the atoms was calculated. Each cell was relaxed again after the Ru had been pushed 0.3 Å off its place, so that no symmetry could hold it. That lowered the cell's energy by 0.49 eV for the lone Ru on Te, and the results above are for that form. A lower form may still have been missed. Zero-point motion and the entropy of vibrations are left out.", "The remaining notes are on the crystal's structure and ground state.", "The crystal's relaxation moved far from the starting structure.", "The crystal's relaxation began in space group Pnma with 16 atoms in the primitive cell, and ended within 0.03 Å of the higher symmetry of space group Imma."]}, "run_times": {"this_property": ["Choice of a supercell: 3 s on 16 vCPUs (AMD EPYC).", "r²SCAN+rVV10 single point (8 atoms, 750 k-points): 32 s on 4 vCPUs (AMD EPYC).", "r²SCAN+rVV10 single point, 14 runs: from 13 s (8 atoms, 750 k-points) to 10 min (48 atoms, 5×5×5 k-mesh) on 16 vCPUs, summing to 49 min.", "r²SCAN+rVV10 relaxation in a fixed cell, 10 runs (48 atoms, 18 k-points): from 35 s (5 steps) to 4.2 min (11 steps) on 16 vCPUs, summing to 20 min.", "Together these used 19 vCPU-hours.", "Its runs, timed or not, include those on the perfect crystal, but not any shared ones behind its elements' energies and its competing phases."]}}